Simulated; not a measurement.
{"formula": "C10H20CaN2O8S2", "space_group": "P-1", "property": "orbital make-up of the electronic states", "method": {"name": "r²SCAN+rVV10, with Löwdin's projections of the states", "program": "our DFT code", "known_error": "In our tests on 61 crystals, our DFT code and VASP agreed within 0.05 eV on a centre and 1 point on a share nine times in ten, but another choice of orbitals often changes a share by 10 to 60% of itself, and typically moves a centre by 0.1 eV, or by 0.3 for an early metal's d and 0.7 for a metal's p."}, "notes": ["Our DFT code projects the states on free atoms' orbitals, made orthogonal by Löwdin's method, and our own script averages over energy, so counts and shares are approximate.", "A shell's centre is the mean energy of the middle 80% of its filled states, over all its element's atoms, and its marks are the means around their 10% and 90% points. Its count includes its share of the bonds, so a formally empty shell has one too.", "What a shell has below the lowest energy that is counted, as in the 2s bands of N, O and F, is left out, so its count can be short.", "Energies are from the valence-band top, and states are counted down to −12 eV. A shell may have gaps between its marks, so its centre is a mean and needn't be a level. Weight in a distant band can pull a mark far out, and the centre too.", "The shares of the highest filled and the lowest empty state are means over any states that are degenerate with them. Those within 0.3 eV can differ, since a flatter band nearby can outweigh that state.", "The rest of the states lies in shells that aren't named, such as most elements' outer s, or in no orbital, as between the atoms. Most metals' empty p shells aren't projected on, so their neighbours' counts and shares take in part of that weight.", "The empty d shell of Ca is projected on for the shares, and not for the counts.", "The d shell of Ca is wide enough to take in part of the neighbours' states, so its weight in the filled states can be too high.", "The remaining notes are on the crystal's structure and ground state.", "The gap in r²SCAN+rVV10 is typically 20 to 30% too narrow, by our tests."], "structure": {"cell": {"a": 5.472, "b": 7.818, "c": 9.572, "alpha": 72.01, "beta": 84.53, "gamma": 91.06}, "sites": [["Ca", "1a", 0, 0, 0], ["C", "2i", 0.058, 0.5716, 0.1871], ["C", "2i", 0.2073, 0.598, 0.5902], ["C", "2i", 0.2098, 0.7804, 0.4721], ["C", "2i", 0.2825, 0.5694, 0.0859], ["C", "2i", 0.4556, 0.82, 0.3773], ["O", "2i", 0.0767, 0.2974, 0.8369], ["O", "2i", 0.2623, 0.9321, 0.8172], ["O", "2i", 0.3211, 0.0241, 0.1279], ["O", "2i", 0.3928, 0.1645, 0.3152], ["N", "2i", 0.0099, 0.4254, 0.3046], ["H", "2i", 0.0593, 0.7848, 0.4036], ["H", "2i", 0.1196, 0.3196, 0.3125], ["H", "2i", 0.1824, 0.8841, 0.5262], ["H", "2i", 0.2086, 0.4888, 0.5409], ["H", "2i", 0.2309, 0.5944, 0.9742], ["H", "2i", 0.3715, 0.5898, 0.6484], ["H", "2i", 0.371, 0.4422, 0.1211], ["H", "2i", 0.4122, 0.6797, 0.0812], ["H", "2i", 0.3961, 0.1782, 0.5545], ["H", "2i", 0.4954, 0.7239, 0.3171], ["S", "2i", 0.4772, 0.0355, 0.2413]], "relaxed_in": "r²SCAN+rVV10", "starting_structure": "a measured one from the Crystallography Open Database"}, "values": {"filled_shells": {"C 2p": {"electrons_per_atom": 2.9, "centre_eV": -4.36, "lower_mark_eV": -7.8, "upper_mark_eV": -1.8}, "O 2p": {"electrons_per_atom": 4.9, "centre_eV": -2.55, "lower_mark_eV": -6.3, "upper_mark_eV": -0.3}, "N 2p": {"electrons_per_atom": 3.8, "centre_eV": -4.73, "lower_mark_eV": -9.3, "upper_mark_eV": -0.2}, "H 1s": {"electrons_per_atom": 0.7, "centre_eV": -4.77, "lower_mark_eV": -9.8, "upper_mark_eV": -1.8}, "S 3p": {"electrons_per_atom": 1.5, "centre_eV": -6.02, "lower_mark_eV": -9.4, "upper_mark_eV": -3.9}}, "shares_within_0.3_eV_of_the_valence_band_top_percent": {"O 2p": 64, "N 2p": 21, "C 2p": 7, "H 1s": 5, "the rest": 2}, "shares_within_0.3_eV_of_the_conduction_band_bottom_percent": {"C 2p": 47, "O 2p": 16, "N 2p": 15, "H 1s": 12, "Ca 3d": 3, "the rest": 6}, "shares_of_the_highest_filled_state_percent": {"O 2p": 47, "N 2p": 37, "H 1s": 8, "C 2p": 6, "the rest": 1}, "shares_of_the_lowest_empty_state_percent": {"C 2p": 47, "O 2p": 15, "N 2p": 14, "H 1s": 13, "Ca 3d": 6, "the rest": 5}}, "ground_state": {"method": "r²SCAN+rVV10", "program": "our DFT code", "energy_above_hull_meV_per_atom": 114, "magnetic_order": "none"}, "notes_on_the_results": {"notes": ["The remaining notes are on the crystal's structure and ground state.", "Its volume ends 5% smaller than in the measured structure from which it began. The calculation leaves out thermal and zero-point expansion."]}, "run_times": {"this_property": ["Our DFT code, r²SCAN+rVV10 single point with density of states, 2 runs (43 atoms, 60 k-points, 480-point k-mesh for the density of states): 62 to 90 s each on 16 vCPUs (AMD EPYC).", "Of these, the runs added for the analysis of the shells (methods run: r²SCAN+rVV10) used 24 vCPU-minutes.", "Of these, the runs added for the analysis of the band edges (methods run: r²SCAN+rVV10) used 17 vCPU-minutes.", "A calculation may also rest on runs that weren't added for it."]}}